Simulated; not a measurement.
{"formula": "La4SbNSe2", "space_group": "Cmcm", "property": "Mössbauer parameters", "of": {"nucleus": "121Sb"}, "method": {"name": "r²SCAN+rVV10", "program": "dft", "known_error": "In our tests its isomer shifts missed 16 measured ones by 0.5 mm/s on average, and its quadrupole couplings missed 83 measured ones of various elements, three of them Sb's, by 10% in the median."}, "notes": ["The parameters are for atoms at rest. Velocities are for the γ ray of 37.13 keV. The coupling is eQVzz, for the ground level's tabulated quadrupole moment Q of −543 mb (Stone, IAEA, INDC(NDS)-0833, 2021).", "The isomer shift is against InSb, from the density at the nucleus by a straight line that is fitted to the measured shifts of 16 sites. In our tests that line put InSb itself at +0.47 mm/s, and not at zero. How well it ranks similar crystals hasn't been tested.", "Spin–orbit coupling is left out, which can move the gradients at and beside Sb. In our tests it moved some heavy elements' by next to nothing, and Bi's in Bi₂Se₃ by over half."], "structure": {"cell": {"a": 4.278, "b": 14.272, "c": 15.022}, "sites": [["La", "4a", 0, 0, 0], ["La", "4c", 0, 0.4207, 0.25], ["La", "8f", 0, 0.2685, 0.6306], ["Sb", "4c", 0, 0.1001, 0.25], ["N", "4c", 0, 0.8312, 0.25], ["Se", "8f", 0, 0.3639, 0.0557]], "relaxed_in": "r²SCAN+rVV10", "starting_structure": "a calculated one from the Alexandria database"}, "values": {"sites": {"Sb": {"isomer_shift_mm_per_s": 1.13, "quadrupole_coupling_mm_per_s": -7.88, "Vzz_1e21_V_per_m2": 18.0, "asymmetry": 0.19, "Vzz_axis": "along c"}}}, "ground_state": {"method": "r²SCAN+rVV10", "program": "dft", "energy_above_hull_meV_per_atom": 80, "magnetic_order": "none"}, "notes_on_the_results": {"notes": ["By Löwdin's projections, Sb's valence shell holds 1.57 s and 3.96 p electrons, of which the p orbital along the axis of Vzz holds 1.29 electrons, and the two across it 1.34 each on average. These counts move charge from anions to cations, so they compare only between sites with like neighbours, and to about 0.03 electron. In our tests an imbalance of under 0.2 electron followed the gradient poorly. In a few test crystals an s electron was worth about −19 mm/s of shift, and a p electron +1."]}, "run_times": {"this_property": ["r²SCAN+rVV10 single point with electric field gradients, 2 runs (16 atoms): 14 s (192 k-points) and 76 s (450 k-points) on 16 vCPUs.", "r²SCAN+rVV10 single point (16 atoms, 192 k-points): 58 s on 16 vCPUs (Intel Xeon).", "Together these used 39 vCPU-minutes."]}}